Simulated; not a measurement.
{"material": "amorphous SiO₂/largely crystalline HfO₂ with an oxide layer of Gd", "family": "dipole layers between amorphous silica and largely crystalline hafnia", "design": {"dopant": "Gd", "codopant": null, "share": 50}, "added_cations_1e14_per_cm2": {"Gd": 7.26}, "method": "Learned potentials made this structure. NEP89 quenched the two films, and PET-MAD relaxed them, and then, with every mass set to 25 u, melted the middle of the stack at 5000 K, held it at 3200 K for 4.5 ps, cooled it to 1400 K in 9 ps and then to 100 K, and relaxed it. r²SCAN in VASP at 420 eV (PAW, Γ point, dipole correction) then relaxed it for up to 12 steps, towards 0.12 eV/Å. Atoms tagged 0 stayed where the potentials put them, and those tagged 2 moved as one body. A threshold shift is the vacuum step of a blank, which is the same stack with a layer of HfO₂, less this stack's. The learned potential is poor for open 4f shells, so it melted Y in place of Gd, and only the DFT relaxation tells the two apart. There Gd is trivalent, with its 4f electrons held in the core, so their levels are left out of the gap. Our DFT code has no PAW file of Eu, Gd or Yb with 4f in the core, so VASP calculated these cells. The undoped ones are our DFT code's.", "check_against_measurements": "This method missed its check: for six elements, differences between mean shifts were 0.32 V off, where 0.25 was allowed and predicting no change gives 0.44. That supports a large change's direction, and not its size. The other quantities are unchecked. Measured with Gd alone, in other stacks: about −0.35 V from a cap of unknown dose, though +0.11 V without the gate's silicon overlayer (Caraveo-Frescas et al., Applied Physics Letters, 2012).", "limits": "There is no silicon channel, gate metal or fixed charge, and the layer was put at the interface by hand. The potentials have no explicit long-range electrostatics. PET-MAD's energies favour large dipoles more than r²SCAN's do, so it probably exaggerates differences between layers. The slab's free faces can set its gap. The melt's height is fixed by an assumed volume for each oxide, which the added thickness mostly repeats.", "note": "This is one small glass. Its step scatters from glass to glass by 0.6 to 1.2 V, depending on the layer, so only the mean of many is a prediction. A state's shares are of its weight inside VASP's PAW spheres, and another division would give other shares.", "zero_of_the_shifts": "The blank only adds HfO₂ to HfO₂, which should shift nothing, yet its vacuum step lies 0.26 ± 0.05 V from that of the stack with no layer, for an unknown cause. So the zero of these shifts is unsure by about that much, and those from the blank were mostly more negative than the measured ones.", "threshold_shift_of_all_cells_V": {"mean": -0.396, "standard_error": 0.07, "cells": 127, "mean_from_the_stack_with_no_layer": -0.132}, "r2SCAN": {"vacuum_step_hafnia_less_silica_eV": -0.066, "slab_gap_eV": 3.893, "highest_filled_state_shares": {"O": 0.88, "Si": 0.0, "Hf": 0.04, "Gd": 0.08}, "lowest_empty_state_shares": {"O": 0.53, "Si": 0.4, "Hf": 0.01, "Gd": 0.06}, "threshold_shift_V": -0.989, "largest_force_left_eV_per_angstrom": 0.222, "dopants": {"Gd": {"effective_coordination_number": 5.27, "oxygen_bond_angstrom": 2.275, "share_of_its_oxygens_on_Si": 0.36, "share_of_its_oxygens_on_Hf": 0.61}}, "Si_O_Si_bridges": 43, "oxygens_on_one_Si": 10, "O_O_bonds": 0}, "structure_from_the_learned_potentials": {"cell_angstrom": [10.5, 10.5, 29.0], "elements": "O Si O O O Si Si Si Si O O Si O O Si O O Si O O O Si O O O O O Si Si Si O O O O O Si O Si O Si O O O Si Si O O O Si Si O O Si O Si O O O O O O Si O O Si O O O O O O Si Hf O O Hf O Hf O Hf O O Hf O Hf O O O O O Hf Hf Hf O O Hf O O O Hf O Hf O Hf O O O O Hf Hf Hf Hf O Hf O O O Hf O O O O O Hf O Hf O O O O Hf O O O O Hf O O O O O Hf O O O Gd O Gd O O O O Gd O Gd O O O Gd Gd Gd O Gd O", "tags": "00010110100001111010110111100011010001011100000110011110100001100101011122221121112222111111222122112222111122111222211221212211111221112122221111111111111111111111", "positions_angstrom": [[9.705, 2.914, 5.125], [5.353, 4.503, 6.536], [2.316, 9.972, 5.649], [4.896, 4.104, 10.412], [0.91, 6.389, 7.465], [8.562, 6.244, 11.935], [6.453, 9.71, 10.968], [0.956, 6.766, 5.866], [2.798, 7.053, 13.447], [6.154, 0.969, 7.731], [7.594, 1.298, 5.563], [10.492, 2.656, 8.275], [0.578, 3.699, 7.18], [8.458, 7.184, 10.585], [3.908, 3.727, 9.152], [1.536, 7.02, 9.955], [2.022, 9.68, 10.022], [9.18, 1.547, 5.901], [5.441, 0.268, 10.169], [6.654, 5.392, 6.156], [9.904, 10.306, 13.044], [1.563, 8.352, 10.893], [1.204, 1.643, 8.653], [0.046, 8.608, 11.352], [7.144, 5.81, 12.563], [2.416, 10.021, 16.497], [7.265, 3.665, 10.611], [7.882, 5.614, 7.162], [3.874, 9.891, 6.186], [2.011, 6.292, 8.651], [9.418, 4.97, 11.415], [6.519, 8.648, 9.688], [5.508, 2.968, 6.018], [3.997, 5.938, 13.422], [10.183, 0.298, 5.552], [0.75, 9.684, 6.115], [4.953, 0.424, 5.483], [7.349, 7.302, 9.41], [9.308, 1.839, 7.5], [9.409, 0.136, 14.583], [10.214, 0.3, 10.187], [9.715, 9.469, 15.68], [0.666, 5.363, 5.043], [6.073, 1.426, 6.165], [3.725, 6.947, 6.348], [9.153, 5.271, 6.317], [5.13, 4.514, 8.157], [2.579, 4.68, 9.033], [8.914, 3.509, 10.925], [10.303, 4.247, 5.858], [4.221, 5.457, 5.891], [9.838, 3.223, 9.623], [0.948, 0.084, 9.133], [9.396, 6.91, 13.158], [6.434, 4.552, 9.504], [3.804, 10.355, 7.75], [8.039, 10.021, 11.202], [2.442, 7.147, 5.412], [4.506, 8.368, 6.111], [0.769, 9.697, 7.748], [0.193, 8.203, 5.649], [10.282, 6.037, 14.243], [9.662, 6.462, 20.113], [7.91, 7.113, 7.812], [4.909, 0.551, 8.7], [2.568, 7.937, 12.087], [7.689, 4.542, 8.383], [4.06, 2.145, 8.879], [3.37, 6.848, 7.945], [6.25, 8.476, 15.546], [6.267, 6.139, 9.762], [9.628, 9.967, 11.481], [0.941, 6.594, 23.518], [0.932, 2.592, 21.95], [0.941, 5.117, 22.135], [4.439, 1.34, 23.531], [4.433, 4.1, 18.456], [2.543, 10.139, 18.506], [2.69, 5.443, 23.951], [0.961, 2.407, 19.743], [5.761, 4.761, 16.313], [7.962, 3.924, 18.208], [6.188, 4.003, 22.424], [6.191, 0.192, 23.957], [0.937, 1.337, 23.53], [7.937, 10.37, 22.136], [0.868, 0.99, 18.066], [2.87, 6.483, 19.522], [0.868, 8.84, 18.282], [0.796, 3.729, 18.182], [6.262, 5.119, 18.399], [4.914, 2.803, 15.832], [7.939, 6.593, 23.521], [4.435, 7.84, 21.943], [0.939, 10.372, 22.129], [9.65, 5.035, 18.661], [2.688, 2.634, 23.905], [7.934, 2.593, 21.945], [2.569, 3.754, 20.275], [9.717, 10.336, 18.644], [6.191, 7.883, 23.898], [7.938, 1.341, 23.529], [4.44, 10.368, 22.142], [2.689, 4.001, 22.429], [9.782, 3.774, 20.264], [3.19, 8.068, 14.652], [2.623, 8.947, 20.238], [6.163, 3.803, 20.28], [6.188, 9.255, 22.426], [9.688, 9.258, 22.415], [6.282, 10.408, 18.221], [2.515, 4.923, 18.033], [7.978, 8.975, 18.156], [4.439, 6.588, 23.526], [2.682, 7.886, 23.896], [9.681, 2.637, 23.907], [7.934, 7.843, 21.936], [1.018, 7.471, 19.812], [0.756, 6.234, 18.155], [9.69, 5.448, 23.949], [4.438, 5.117, 22.136], [9.81, 4.528, 14.374], [9.689, 7.888, 23.886], [4.594, 7.717, 19.676], [4.435, 2.589, 21.946], [2.687, 9.254, 22.421], [8.105, 0.912, 18.136], [9.852, 1.172, 20.097], [6.283, 9.048, 20.186], [5.82, 1.29, 19.52], [7.933, 7.658, 19.81], [9.69, 0.193, 23.947], [6.189, 5.441, 23.949], [9.647, 9.01, 20.242], [4.44, 9.379, 18.351], [4.397, 2.705, 19.899], [2.684, 0.191, 23.95], [5.177, 6.856, 17.91], [7.938, 5.12, 22.133], [0.941, 7.842, 21.932], [6.186, 2.634, 23.9], [9.687, 4.005, 22.43], [3.017, 3.239, 16.514], [3.899, 1.456, 14.692], [10.06, 6.793, 15.668], [5.661, 10.316, 14.449], [8.078, 6.412, 18.035], [8.486, 2.851, 14.158], [1.367, 6.367, 13.896], [2.806, 6.205, 16.567], [8.933, 2.48, 12.133], [6.123, 3.144, 14.122], [1.44, 7.924, 16.183], [2.872, 1.329, 19.558], [1.868, 1.504, 15.79], [5.681, 1.114, 16.665], [7.829, 0.579, 14.523], [10.238, 1.502, 14.976], [5.508, 4.56, 12.587], [7.904, 2.382, 19.758], [4.775, 6.734, 15.768], [6.272, 6.459, 20.05], [8.22, 7.878, 16.269], [5.802, 9.535, 12.411]]}, "structure_after_r2SCAN": {"cell_angstrom": [10.5, 10.5, 29.0], "elements": "O Si O O O Si Si Si Si O O Si O O Si O O Si O O O Si O O O O O Si Si Si O O O O O Si O Si O Si O O O Si Si O O O Si Si O O Si O Si O O O O O O Si O O Si O O O O O O Si Hf O O Hf O Hf O Hf O O Hf O Hf O O O O O Hf Hf Hf O O Hf O O O Hf O Hf O Hf O O O O Hf Hf Hf Hf O Hf O O O Hf O O O O O Hf O Hf O O O O Hf O O O O Hf O O O O O Hf O O O Gd O Gd O O O O Gd O Gd O O O Gd Gd Gd O Gd O", "tags": "00010110100001111010110111100011010001011100000110011110100001100101011122221121112222111111222122112222111122111222211221212211111221112122221111111111111111111111", "positions_angstrom": [[9.705, 2.914, 5.125], [5.353, 4.503, 6.536], [2.316, 9.972, 5.649], [4.972, 4.077, 10.394], [0.91, 6.389, 7.465], [8.73, 6.363, 11.889], [6.523, 9.768, 10.975], [0.956, 6.766, 5.866], [3.122, 7.268, 13.187], [6.154, 0.969, 7.731], [7.594, 1.298, 5.563], [10.492, 2.656, 8.275], [0.578, 3.699, 7.18], [8.555, 7.261, 10.522], [3.936, 3.729, 9.158], [1.515, 7.056, 9.917], [2.102, 9.753, 9.928], [9.18, 1.547, 5.901], [5.487, 0.298, 10.154], [6.654, 5.392, 6.156], [10.126, 10.45, 12.932], [1.679, 8.42, 10.79], [1.204, 1.643, 8.653], [0.19, 8.677, 11.325], [7.34, 5.954, 12.581], [2.97, 10.474, 16.106], [7.348, 3.766, 10.667], [7.882, 5.614, 7.162], [3.874, 9.891, 6.186], [2.011, 6.292, 8.651], [9.55, 5.082, 11.335], [6.562, 8.685, 9.705], [5.508, 2.968, 6.018], [4.292, 6.14, 13.201], [10.183, 0.298, 5.552], [0.75, 9.684, 6.115], [4.953, 0.424, 5.483], [7.384, 7.339, 9.41], [9.308, 1.839, 7.5], [9.792, 0.46, 14.443], [10.222, 0.307, 10.106], [10.222, 9.867, 15.584], [0.666, 5.363, 5.043], [6.073, 1.426, 6.165], [3.725, 6.947, 6.348], [9.153, 5.271, 6.317], [5.13, 4.514, 8.157], [2.601, 4.685, 9.053], [9.011, 3.602, 10.951], [10.303, 4.247, 5.858], [4.221, 5.457, 5.891], [9.858, 3.252, 9.612], [0.972, 0.099, 9.097], [9.602, 7.058, 13.07], [6.468, 4.573, 9.524], [3.804, 10.355, 7.75], [8.128, 10.022, 11.216], [2.442, 7.147, 5.412], [4.506, 8.368, 6.111], [0.769, 9.697, 7.748], [0.193, 8.203, 5.649], [10.645, 6.285, 14.095], [10.196, 6.952, 19.691], [7.91, 7.113, 7.812], [4.909, 0.551, 8.7], [2.873, 8.063, 11.788], [7.689, 4.542, 8.383], [4.058, 2.141, 8.88], [3.37, 6.848, 7.945], [6.582, 9.054, 15.403], [6.314, 6.163, 9.783], [9.725, 10.007, 11.438], [1.49, 7.115, 23.075], [1.482, 3.113, 21.507], [1.49, 5.638, 21.691], [4.988, 1.861, 23.088], [5.074, 4.303, 17.86], [3.093, 10.594, 18.092], [3.24, 5.964, 23.507], [1.49, 2.869, 19.325], [6.31, 5.244, 15.869], [8.51, 4.383, 17.736], [6.738, 4.524, 21.981], [6.74, 0.713, 23.514], [1.487, 1.858, 23.087], [8.486, 10.892, 21.693], [1.409, 1.437, 17.664], [3.409, 6.96, 19.189], [1.428, 9.305, 17.924], [1.264, 4.174, 17.786], [6.796, 5.573, 18.026], [5.272, 3.344, 15.788], [8.489, 7.114, 23.078], [4.985, 8.362, 21.5], [1.488, 10.893, 21.686], [10.177, 5.515, 18.251], [3.237, 3.155, 23.462], [8.484, 3.114, 21.502], [3.154, 4.251, 19.769], [10.244, 10.767, 18.196], [6.741, 8.404, 23.455], [8.488, 1.863, 23.086], [4.989, 10.889, 21.698], [3.238, 4.522, 21.986], [10.318, 4.271, 19.844], [3.508, 8.379, 14.29], [3.161, 9.435, 19.837], [6.669, 4.316, 19.824], [6.738, 9.776, 21.983], [10.238, 9.779, 21.972], [6.795, 10.8, 17.921], [3.011, 5.338, 17.695], [8.492, 9.408, 17.801], [4.989, 7.109, 23.082], [3.232, 8.407, 23.452], [10.231, 3.158, 23.464], [8.484, 8.364, 21.493], [1.571, 7.944, 19.438], [1.325, 6.668, 17.813], [10.24, 5.969, 23.505], [4.988, 5.638, 21.692], [10.299, 4.753, 14.287], [10.239, 8.409, 23.442], [5.11, 8.159, 19.297], [4.985, 3.11, 21.502], [3.237, 9.775, 21.978], [8.61, 1.32, 17.691], [10.396, 1.643, 19.626], [6.822, 9.528, 19.776], [6.398, 1.698, 19.242], [8.469, 8.114, 19.429], [10.24, 0.714, 23.503], [6.739, 5.963, 23.506], [10.182, 9.502, 19.819], [4.967, 9.79, 17.987], [4.967, 3.096, 19.474], [3.234, 0.712, 23.506], [5.649, 7.218, 17.564], [8.488, 5.641, 21.69], [1.491, 8.363, 21.489], [6.735, 3.155, 23.456], [10.237, 4.526, 21.986], [3.318, 3.841, 16.195], [4.258, 2.081, 14.5], [10.47, 7.115, 15.475], [5.958, 10.927, 14.33], [8.554, 6.854, 17.68], [8.787, 3.188, 14.274], [1.674, 6.624, 13.614], [3.333, 6.664, 16.281], [9.079, 2.641, 12.199], [6.507, 3.239, 14.069], [1.868, 8.317, 15.888], [3.41, 1.801, 19.12], [2.242, 2.009, 15.488], [5.994, 1.607, 16.524], [8.22, 0.857, 14.505], [10.624, 1.829, 14.71], [5.738, 4.592, 12.561], [8.448, 2.831, 19.315], [5.245, 7.216, 15.382], [6.807, 6.938, 19.668], [8.587, 8.293, 15.911], [5.902, 9.701, 12.43]]}, "run_times": ["melt and quench of 2 cells with the learned potential PET-MAD, 64 runs (164 atoms): 2,354 to 4,982 s each on 4 vCPUs (AMD EPYC, Intel Xeon).", "r²SCAN relaxation in VASP, 128 runs (164 atoms): 1,077 to 14,718 s each on 16 vCPUs (AMD EPYC, Intel Xeon).", "HSE06 single point in VASP, 4 runs (164 atoms): 1,086 to 1,858 s each on 16 vCPUs (AMD EPYC)."]}